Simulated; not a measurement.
{"formula": "Ba3P3O10Cl", "space_group": "Pca2_1", "property": "an insulator's optical gap, which is its quasiparticle gap less the exciton's binding", "method": {"name": "G₀W₀ with the Bethe–Salpeter equation, starting from the crystal as relaxed in r²SCAN", "program": "dft", "as_run": ["Optical gap by G₀W₀ and the Bethe–Salpeter equation, in the DFT code, from r²SCAN's states on its structure from r²SCAN. Spin–orbit coupling, phonons and the ions' screening are left out."], "by_quantity": ["optical gap: G₀W₀ and the Bethe–Salpeter equation, for the lowest exciton, which may be dark or indirect"], "in_general": "The lowest singlet exciton's binding energy is taken off G₀W₀'s gap from r²SCAN, which copper can make 1 eV too low. Spin–orbit coupling, phonons and the ions' screening are left out. The result missed 45 measured optical gaps above 3 eV by 0.4 eV on average, against HSE06's 0.8. It was 0.3 eV too high in d⁰ and f⁰ oxides under 5 eV, probably partly because our basis is incomplete, and averaged 0.3 too low above 5 eV. The DFT code calculates the quasiparticle levels and solves the equation. Our own scripts extrapolate both in k-points and basis, subtract the binding from the gap, and use the Wannier–Mott formula for an exciton that is too wide.", "caveats": ["No parameter was fitted to measurement, but r²SCAN is G₀W₀'s usual start here because it came nearest to measured gaps in tests, which may have included this crystal."]}, "notes": ["Optical gap by G₀W₀ and the Bethe–Salpeter equation, in the DFT code, from r²SCAN's states on its structure from r²SCAN. Spin–orbit coupling, phonons and the ions' screening are left out."], "structure": {"cell": {"a": 14.265, "b": 5.607, "c": 14.203}, "sites": [["Ba", "4a", 0.0582, 0.0126, 0], ["Ba", "4a", 0.1838, 0.5013, 0.4265], ["Ba", "4a", 0.2027, 0.9981, 0.7127], ["P", "4a", 0.0327, 0.4997, 0.6537], ["P", "4a", 0.0833, 0.5132, 0.8605], ["P", "4a", 0.1789, 0.4904, 0.1306], ["O", "4a", 0.0085, 0.5159, 0.9361], ["O", "4a", 0.0243, 0.5377, 0.7637], ["O", "4a", 0.0484, 0.2415, 0.6315], ["O", "4a", 0.0686, 0.4099, 0.1247], ["O", "4a", 0.0988, 0.6769, 0.6103], ["O", "4a", 0.1381, 0.2809, 0.8577], ["O", "4a", 0.1469, 0.731, 0.8652], ["O", "4a", 0.1864, 0.7347, 0.0854], ["O", "4a", 0.2096, 0.4855, 0.2322], ["O", "4a", 0.2219, 0.2904, 0.072], ["Cl", "4a", 0.1204, 0.9979, 0.3605]], "relaxed_in": "r²SCAN", "starting_structure": "a measured one from the Crystallography Open Database"}, "values": {"optical_gap_by_G₀W₀_and_the_Bethe–Salpeter_equation_in_eV": 7.62, "energy_of_the_lowest_direct_exciton_by_G₀W₀_and_the_Bethe–Salpeter_equation_in_eV": 7.62, "excess_of_the_least_direct_gap_over_the_band_gap_by_G₀W₀_before_the_exciton_in_eV": 0, "binding_energy_of_the_exciton_that_the_optical_gap_counts_in_eV": 0.8, "band_gap_by_G₀W₀_before_the_exciton_in_eV": 8.42, "is_found_to_have_a_dark_or_weak_lowest_exciton_with_no_bright_line_within_0.4_eV_(counted_as_no_if_its_brightness_isn't_calculated)": false}, "notes_on_the_results": {"notes": ["Band gap by G₀W₀: 8.42 eV, direct, at Γ.", "On r²SCAN's bands, all moved by one shift, the equation binds the lowest singlet exciton by 0.83 eV below the least direct gap, with an electronic permittivity of 2.52 in the random-phase approximation, after numerical corrections to the 0.81 and 0.74 eV that meshes of 8 and 20 k-points give. On G₀W₀'s own levels, by a run on a coarse mesh, that becomes 0.80 eV.", "The lowest singlet is dark, with an oscillator strength under 0.0001 per nm³. It sets the optical gap all the same, since it can still absorb a little, by itself or with a phonon. The first bright line lies about 344 meV above it.", "Optical gap: 7.62 eV, with a numerical error of about 0.12 eV."], "on_the_method": {"uncertainty_of_the_calculation": {"optical gap": "0.12 eV"}}}, "run_times": {"this_calculation": ["G₀W₀@r²SCAN quasiparticle energies with their ground state, 5 runs (68 atoms): from 1.8 min (2 k-points, 2,999 bands, 105 eV screening cutoff) to 20 min (2 k-points, 11,038 bands, 260 eV screening cutoff) on 60 vCPUs (AMD EPYC), summing to 36 min.", "G₀W₀@r²SCAN quasiparticle energies with their ground state (68 atoms, 2 k-points, 2,803 bands, 100 eV screening cutoff): 88 s on 16 vCPUs (AMD EPYC).", "r²SCAN single point with band energies, 3 runs (68 atoms): from 53 s (8 k-points, bands at 2 k-points) to 5.5 min (32 k-points, bands at 53 k-points) on 16 vCPUs (Intel Xeon), summing to 7.4 min.", "r²SCAN DFPT permittivity and Born charges with their ground state (68 atoms, 12 k-points): 26 min on 16 vCPUs (Intel Xeon).", "BSE@r²SCAN singlet and triplet excitons with their ground state and RPA screening, 3 runs (68 atoms, 66 valence and 12 conduction bands, 912 empty bands in the screening, 50 eV screening cutoff): from 9.6 min (4 k-points) to 40 min (8 k-points) on 16 vCPUs (Intel Xeon), summing to 60 min.", "BSE@r²SCAN singlet and triplet excitons with their ground state and RPA screening, 2 runs (68 atoms): 18 min (4 k-points, 136 valence and 47 conduction bands, 2,977 empty bands in the screening, 110 eV screening cutoff) and 20 min (20 k-points, 66 valence and 12 conduction bands, 912 empty bands in the screening, 50 eV screening cutoff) on 32 vCPUs (AMD EPYC).", "BSE@G₀W₀@r²SCAN singlet exciton with its quasiparticle energies and ground state (68 atoms, 8 k-points, 66 valence and 12 conduction bands, 2,579 empty bands in the screening, 100 eV screening cutoff): 99 min on 32 vCPUs (AMD EPYC).", "Together these used 134 vCPU-hours."]}}